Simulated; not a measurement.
{"formula": "CaFeTeO6", "space_group": "P-31c", "property": "band gap", "method": {"name": "HSE06, without phonons or spin–orbit coupling, but for the values that name the coupling", "program": "dft", "known_error": "In our tests on 44 magnetic insulators of 3d metals, HSE06 missed the measured gap, mostly an edge of absorption, by 0.7 eV on average, and was usually too wide."}, "notes": ["The least direct gap is taken within one spin.", "HSE06 can hold up moments and open a false gap in a compound that is really a metal, as many with one d electron or a mixed valence are.", "That is with the moments along c, and is only an estimate, since a magnet's band edges may be other states in the two methods.", "The remaining notes are on the crystal's structure and ground state.", "r²SCAN+U can choose the wrong magnetic order, or give one to a crystal that really has none."], "caution": "The crystal's structure or ground state is in some doubt; see the notes after the results.", "structure": {"cell": {"a": 5.108, "c": 10.097}, "sites": [["Ca", "2b", 0, 0, 0], ["Fe", "2c", "1/3", "2/3", 0.25], ["Te", "2d", "2/3", "1/3", 0.25], ["O", "12i", -0.0032, 0.3707, 0.1438]], "relaxed_in": "r²SCAN+U (U = 2.5 eV on Fe)", "starting_structure": "a calculated one from the Alexandria database"}, "values": {"band_gap_eV": 1.62, "gap_type": "indirect", "valence_top_at": "Γ", "conduction_bottom_at": "M", "least_direct_gap_eV": 1.75, "least_direct_gap_at": "M", "band_gap_with_spin_orbit_eV": 1.62, "sizes_of_the_largest_moments_within_atomic_spheres_μB": {"Fe": 3.37, "O": 0.11}}, "ground_state": {"method": "r²SCAN+U", "program": "dft", "energy_above_hull_meV_per_atom": 34, "band_gap_eV": 0.46, "band_gap_with_spin_orbit_eV": 0.46, "magnetic_order": "ferromagnetic", "kind_of_order_is_decided_in_this_method": false}, "notes_on_the_results": {"notes": ["Both edges belong to the majority spin.", "Spin–orbit coupling doesn't change the gap in r²SCAN+U on this structure, and so is taken not to change HSE06's.", "The remaining notes are on the crystal's structure and ground state.", "The magnetic order is undecided, since the lowest states are too close to rank with confidence.", "The gap depends on the order: in r²SCAN+U and on the same k-points, another state, with opposed spins and no net moment, has a gap that is 0.14 eV wider.", "A distortion to a lower symmetry strains the crystal by up to 2.5% and shifts atoms by up to 0.07 Å, which is averaged out in the structure that is given."]}, "run_times": {"this_property": ["HSE06 single point with band energies (18 atoms, 30 k-points, bands at 5 k-points, spin-polarised): 44 s on 16 vCPUs (AMD EPYC)."]}}